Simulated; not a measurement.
{"formula": "Li4GaSbO6", "space_group": "C2", "property": "Bader charges", "method": {"name": "r²SCAN, with Bader's analysis of the density", "program": "our DFT code", "known_error": "In our tests on over 100 crystals, our DFT code's and VASP's mean charges of an element differed by 0.01 e in the median, and by about 0.3 e at most, in perchlorates, where our DFT code's match a calculation with all the electrons."}, "notes": ["A Bader charge is not an oxidation state: in a salt it's usually smaller, and in an alloy it also counts how the atoms share the space.", "Our own script averages the atoms' charges, and gives any maximum of the density on a bond between two like atoms of a non-metal or metalloid to those atoms.", "The values leave out spin–orbit coupling.", "The remaining notes are on the crystal's structure and ground state.", "The gap in r²SCAN is typically 20 to 30% too narrow, by our tests."], "structure": {"cell": {"a": 5.128, "b": 8.858, "c": 5.135, "beta": 109.62}, "sites": [["Li", "2a", 0, 0, 0], ["Li", "2a", 0, 0.3191, 0], ["Li", "2a", 0, 0.6714, 0], ["Li", "2b", 0, 0.1612, 0.5], ["Ga", "2b", 0, 0.8294, 0.5], ["Sb", "2b", 0, 0.4948, 0.5], ["O", "4c", 0.222, 0.6611, 0.7324], ["O", "4c", 0.2447, 0.4848, 0.2722], ["O", "4c", 0.2466, 0.8392, 0.2697]], "relaxed_in": "r²SCAN", "starting_structure": "a calculated one from the Open Quantum Materials Database"}, "values": {"mean_charges_e": {"Li": 0.9, "Ga": 1.96, "Sb": 3.01, "O": -1.43}, "mean_basin_volumes_Å3": {"Li": 3.0, "Ga": 6.9, "Sb": 8.7, "O": 13.7}}, "ground_state": {"method": "r²SCAN", "program": "our DFT code", "energy_above_hull_meV_per_atom": 0, "magnetic_order": "none"}, "run_times": {"this_property": ["Our DFT code, r²SCAN single point with Bader charges (12 atoms, 360 k-points): 29 s on 4 vCPUs (AMD EPYC)."]}}